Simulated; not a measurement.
{"formula": "K2Ba2O3", "space_group": "C2/m", "property": "electric field gradients and quadrupole couplings", "method": {"name": "r²SCAN+rVV10", "program": "dft", "known_error": "In our tests on 74 crystals, 83 quadrupole couplings of various elements lay typically 10% from the measured ones, and within 25% four times in five, though small ones can be far off."}, "notes": ["The gradients are for atoms at rest. Vzz is the tensor's principal value of largest size. A coupling is the size of eQVzz/h, for the isotope's tabulated quadrupole moment Q (Stone, IAEA, INDC(NDS)-0833, 2021). A site's number counts its element's sites in the structure's order.", "The remaining notes are on the crystal's structure and ground state.", "The gap in r²SCAN+rVV10 is typically 20 to 30% too narrow, by our tests."], "caution": "The crystal's structure or ground state is in some doubt; see the notes after the results.", "structure": {"cell": {"a": 13.156, "b": 3.906, "c": 6.727, "beta": 105.27}, "sites": [["K", "4i", 0.1568, 0, 0.3576], ["Ba", "4i", 0.3765, 0, 0.102], ["O", "2a", 0, 0, 0], ["O", "4i", 0.2327, 0, 0.7703]], "relaxed_in": "r²SCAN+rVV10", "starting_structure": "a calculated one from the Alexandria database"}, "values": {"sites": {"K": {"Vzz_1e21_V_per_m2": -3.86, "asymmetry": 0.02, "Vzz_axis": "towards a neighbouring O", "isotope": "39K", "quadrupole_coupling_size_MHz": 5.62, "highest_NQR_line_MHz": 2.81}, "Ba": {"Vzz_1e21_V_per_m2": 23.9, "asymmetry": 0.14, "isotope": "137Ba", "quadrupole_coupling_size_MHz": 136, "highest_NQR_line_MHz": 68.3}, "O1": {"Vzz_1e21_V_per_m2": 3.07, "asymmetry": 0.26, "isotope": "17O", "quadrupole_coupling_size_MHz": 1.9, "highest_NQR_line_MHz": 0.562}, "O2": {"Vzz_1e21_V_per_m2": 1.36, "asymmetry": 0.47, "isotope": "17O", "quadrupole_coupling_size_MHz": 0.844, "highest_NQR_line_MHz": 0.243}}}, "ground_state": {"method": "r²SCAN+rVV10", "program": "dft", "energy_above_hull_meV_per_atom": 50, "magnetic_order": "none"}, "notes_on_the_results": {"notes": ["The remaining notes are on the crystal's structure and ground state.", "Learned potentials relaxed some other structures of this formula and put them higher, and DFT didn't calculate them, so one may still be lower."]}, "run_times": {"this_property": ["r²SCAN+rVV10 single point with electric field gradients (7 atoms, 240 k-points): 24 s on 4 vCPUs (Intel Xeon)."]}}